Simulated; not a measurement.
{"formula": "Y6InS4", "space_group": "Cmcm", "property": "optical response and colour of a metal", "method": {"name": "r²SCAN", "program": "dft", "known_error": "In our tests on 21 metals, its reflectance near 633 nm missed the measured one by 4 percentage points in the median, but by 19 to 28 in copper, TiN and AuAl₂, and in an earlier test by 38 in VN."}, "notes": ["The spectrum is that of independent particles, without local fields or spin–orbit coupling. The free electrons' damping isn't calculated, but taken as 0.1 eV. The transitions between bands are smeared by 0.1 eV, and their lifetimes, which would smooth peaks and dips, are left out.", "A reflectance is a flat surface's at normal incidence, and the colour is that of its mirror reflection in daylight. They and ε are means over polarisations. The film is free-standing and has that mean ε, and the sunlight is AM1.5G. The sphere is far smaller than the wavelength, and a value for a range is a mean over photon energy.", "The lowest plasmon is taken as the first energy at which ε₁ rises through zero with an ε₂ under 2, or under 5 if that zero is sharp. The strongest peak of energy loss can lie far higher. Over 8 eV ε₁ often grazes zero, so the plasmon can be many eV wide, and another zero could have counted. Its energy hasn't been tested against measurement."], "values": {"unscreened_plasma_energy_of_free_electrons_eV": 2.41, "least_unscreened_plasma_energy_over_polarisations_eV": 1.58, "polarisation_of_plasmon_and_onset": "along a", "lowest_plasmon_eV": 13.04, "interband_onset_eV": null, "reflectance_percent": {"450 nm": 37, "550 nm": 51, "633 nm": 57, "650 nm": 57}, "permittivity_at_633_nm": {"ε1": -5.8, "ε2": 11}, "interband_ε2": {"0.5 eV": 65, "0.75 eV": 39, "1 eV": 28, "1.25 eV": 23, "1.5 eV": 16, "2 eV": 10, "3 eV": 5.2, "5 eV": 4.2}, "plasmonic_quality_−ε1/ε2_at_633_nm": 0.53, "colour_CIELAB": {"L*": 76, "a*": 0, "b*": 16, "C*": 16}, "sunlight_absorbed_by_an_opaque_piece_percent": 45, "daylight_through_a_10_nm_film_percent": 46, "width_of_hyperbolic_range_eV": 0.0, "absorption_of_a_small_sphere_in_water_um2_per_um3": {"400 to 700 nm": 33, "700 to 1350 nm": 7.7}, "mean_interband_ε2_from_800_to_2500_nm": 31}, "structure": {"cell": {"a": 3.944, "b": 13.104, "c": 20.087}, "sites": [["Y", "4a", 0, 0, 0], ["Y", "4c", 0, 0.153, 0.25], ["Y", "8f", 0, 0.2708, 0.5846], ["Y", "8f", 0, 0.4597, 0.1588], ["In", "4c", 0, 0.835, 0.25], ["S", "8f", 0, 0.0935, 0.121], ["S", "8f", 0, 0.3623, 0.0391]], "relaxed_in": "r²SCAN", "starting_structure": "a calculated one from the Alexandria database"}, "ground_state": {"method": "r²SCAN", "program": "dft", "energy_above_hull_meV_per_atom": 0, "magnetic_order": "none"}, "notes_on_the_results": {"notes": ["The free electrons' plasma energy is 2.41 eV (2.8 along a, 2.6 along b and 1.6 along c). The plasmon is given for light polarised along a, where the crystal conducts best. That polarisation's ε₁ first rises through zero at 3.09 eV, but with an ε₂ of 4.0 that is too damped to count as a plasmon. With such a loss a zero counts only if its width is under a fifth of its energy, and this one's width is 1.91 eV. The lowest zero that is sharp, or has little loss, is the plasmon at 13.04 eV.", "For light polarised along a, the ε₂ of the transitions between bands is already over 1 at 0.3 eV, the lowest energy that is looked at, so no onset is given. A clear window, in which it stays under 1 just above the plasmon, is looked for only where the plasmon lies under 5 eV.", "At 633 nm, by axis, ε is −6.3 + 10i along a, −2.2 + 9.8i along b and −8.7 + 12i along c. Depending on the polarisation, it reflects 59% along a, 47% along b and 64% along c, a contrast of 16 points by the unrounded values.", "Between 0.5 and 5 eV, a small sphere of it in water absorbs with its most prominent peak at 2.76 eV, where its cross-section for each volume is 45 μm² per μm³ and ε is −1.8 + 4.6i for the polarisation that absorbs most. The sphere's plasmon needs ε₁ near −3.5 and a small ε₂.", "From 7.43 eV to 8 eV, the highest that is looked at, ε₁ is negative for one polarisation and positive for another, and that is the widest of several such stretches. But to count as hyperbolic it has to be larger in size than ε₂ in both, and no such range is 0.05 eV wide. Within that stretch it comes nearest at 7.94 eV, where ε is −0.37 + 5.1i along a, −0.11 + 5.1i along b and 0.37 + 5.0i along c."]}, "run_times": {"this_property": ["r²SCAN single point with independent-particle optics (22 atoms, 160 k-points, 310 bands, k·p interpolation between the k-points): 2.5 min on 16 vCPUs (AMD EPYC)."]}}